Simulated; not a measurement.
{"formula": "Nb6GaGe", "space_group": "Pm-3", "property": "orbital make-up of the electronic states", "method": {"name": "r²SCAN, with Löwdin's projections of the states", "program": "our DFT code", "known_error": "In our tests on 61 crystals, our DFT code and VASP agreed within 0.05 eV on a centre and 1 point on a share nine times in ten, but another choice of orbitals often changes a share by 10 to 60% of itself, and typically moves a centre by 0.1 eV, or by 0.3 for an early metal's d and 0.7 for a metal's p."}, "notes": ["Our DFT code projects the states on free atoms' orbitals, made orthogonal by Löwdin's method, and our own script averages over energy, so counts and shares are approximate.", "A shell's centre is the mean energy of the middle 80% of its filled states, over all its element's atoms, and its marks are the means around their 10% and 90% points. Its count includes its share of the bonds, so a formally empty shell has one too.", "Energies are from the Fermi level, and states are counted down to −17 eV. A shell may have gaps between its marks, so its centre is a mean and needn't be a level. Weight in a distant band can pull a mark far out, and the centre too.", "Densities of states are of both spins, and are converged to about 5%, except beside narrow peaks and in dips. Those at the Fermi level are averaged over about 0.1 eV, so beside a steep edge they take in its tail.", "The rest of the states lies in shells that aren't named, such as most elements' outer s, or in no orbital, as between the atoms. Most metals' empty p shells aren't projected on, so their neighbours' counts and shares take in part of that weight."], "structure": {"cell": {"a": 5.154}, "sites": [["Nb", "6f", 0.2533, 0, 0.5], ["Ga", "1a", 0, 0, 0], ["Ge", "1b", 0.5, 0.5, 0.5]], "relaxed_in": "r²SCAN", "starting_structure": "a calculated one from the Materials Project"}, "values": {"filled_shells": {"Nb 4d": {"electrons_per_atom": 4.3, "centre_eV": -1.9, "lower_mark_eV": -4.2, "upper_mark_eV": -0.3}, "Ga 4s": {"electrons_per_atom": 1.0, "centre_eV": -7.11, "lower_mark_eV": -7.5, "upper_mark_eV": -4.1}, "Ga 4p": {"electrons_per_atom": 2.3, "centre_eV": -2.64, "lower_mark_eV": -4.5, "upper_mark_eV": -0.8}, "Ge 4s": {"electrons_per_atom": 1.2, "centre_eV": -9.34, "lower_mark_eV": -9.7, "upper_mark_eV": -6.2}, "Ge 4p": {"electrons_per_atom": 2.9, "centre_eV": -3.39, "lower_mark_eV": -4.7, "upper_mark_eV": -1.1}}, "states_at_the_fermi_level_per_eV_per_atom": 1.47, "mean_states_per_eV_per_atom_in_ranges_from_the_fermi_level": {"−1.5 to 0 eV": 0.94, "−0.3 to 0 eV": 1.23, "0 to 0.3 eV": 1.18, "0 to 1.5 eV": 0.53}, "shares_at_the_fermi_level_percent": {"Nb 4d": 83, "Ga 4p": 5, "Ge 4p": 3, "the rest": 8}, "states_at_the_fermi_level_per_eV_per_atom_of_its_element": {"Nb 4d": 1.63, "Ga 4s": 0.041, "Ga 4p": 0.53, "Ge 4s": 0.051, "Ge 4p": 0.37}}, "ground_state": {"method": "r²SCAN", "program": "our DFT code", "energy_above_hull_meV_per_atom": 51, "magnetic_order": "none"}, "notes_on_the_results": {"notes": ["Within 1.5 eV of the Fermi level the density of states, per eV and atom and averaged over about 0.1 eV, is highest (1.53) at −0.55 eV. It stays above half of that from −0.72 to +0.23 eV. Within 1.5 eV of the Fermi level it is lowest (0.25) at +0.50 eV."]}, "run_times": {"this_property": ["Our DFT code, r²SCAN single point with density of states (8 atoms, 7×7×7 k-mesh, 13×13×13 k-mesh for the density of states): 17 s on 4 vCPUs (AMD EPYC)."]}}